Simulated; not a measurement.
{"formula": "Ta6Fe5Ni", "space_group": "Immm", "property": "plasma frequency and Fermi velocity", "method": {"name": "r²SCAN", "program": "The DFT code and BoltzTraP2 26.3.1", "known_error": "In our tests on 28 metals, its plasma frequencies missed the measured ones by 13% in the median and were mostly too high, most of all in the magnets Fe and FeSn, at 1.7 and 2.6 times the measured."}, "notes": ["The sums over the Fermi surface are at 300 K, without spin–orbit coupling. The plasma frequency is Drude's, unscreened. All electrons are taken to have one mean free path λ, which isn't calculated. Correlations that make electrons heavier are left out.", "These are the figures of the magnetic order that is given, and can change much with that order.", "The remaining notes are on the crystal's structure and ground state.", "r²SCAN puts the magnetic metals Cr, Fe and Co too low in energy beside many of their compounds, so one that has been made can seem unstable, most of all where that element is among its competing phases.", "r²SCAN can give a metal moments that are too large, or that the real one lacks, and can choose the wrong order."], "caution": "Some of these results are doubtful; see the notes after them.", "values": {"plasma_frequency_eV": 4.36, "rms_fermi_velocity_1e5_m_per_s": 4.05, "resistivity_times_mean_free_path_1e-16_ohm_m2": 11.2, "lowest_plasma_frequency_eV": 4.13, "highest_plasma_frequency_eV": 4.65, "resistivity_times_mean_free_path_along_best_axis_1e-16_ohm_m2": 9.69, "resistivity_times_mean_free_path_along_worst_axis_1e-16_ohm_m2": 12.9, "spin_polarisation_of_current_percent": 61}, "structure": {"cell": {"a": 4.335, "b": 6.128, "c": 13.001}, "sites": [["Ta", "4g", 0, 0.2479, 0], ["Ta", "8l", 0, 0.2506, 0.3325], ["Fe", "2b", 0, 0.5, 0.5], ["Fe", "4i", 0, 0, 0.1663], ["Fe", "4j", 0.5, 0, 0.3358], ["Ni", "2c", 0.5, 0.5, 0]], "relaxed_in": "r²SCAN", "starting_structure": "a calculated one from the Alexandria database"}, "ground_state": {"method": "r²SCAN", "program": "dft", "energy_above_hull_meV_per_atom": 86, "magnetic_order": "ferrimagnetic"}, "notes_on_the_results": {"notes": ["The plasma frequency is 4.65 eV along b, 4.28 along a and 4.13 along c, with a root mean square of 4.36.", "The resistivity times λ is 9.69 × 10⁻¹⁶ Ω m² along b, 11.3 along a and 12.9 along c, with a harmonic mean of 11.2.", "The mean plasma frequency is 3.91 eV for the majority spin and 1.93 eV for the minority spin, which add in squares. In these sums the two spins have 0.49 and 0.14 states per eV and atom, with root-mean-square velocities of 4.13 and 3.79 × 10⁵ m/s. With one relaxation time, the current's spin polarisation is 61%, in favour of the majority spin.", "A check of the slopes at some points suggests that the interpolation makes the plasma frequency about 3% too low."]}, "run_times": {"this_property": ["r²SCAN single point with band energies, 52 runs (12 atoms, 576 k-points, spin-polarised): from 20 s (bands at 242 k-points) to 2.0 min (bands at 431 k-points) on 16 vCPUs, summing to 41 min.", "BoltzTraP2, band interpolation and Boltzmann transport, 4 runs (12 atoms): from 5 s (17 bands, 77 irreducible k-points) to 15 s (19 bands, 1,331 irreducible k-points) on 4 vCPUs (Intel Xeon), summing to 34 s.", "BoltzTraP2, band interpolation and Boltzmann transport, 2 runs (12 atoms, 19 bands): 60 s (4,232 irreducible k-points) and 11 min (12,926 irreducible k-points) on 32 vCPUs.", "Together these used 18 vCPU-hours."]}}